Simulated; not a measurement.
{"series": "Light impurities in Co, at vacancies", "what_changes": "the guest", "about": "These values are gathered from the members' own records, and the series may have further members that aren't given here. A pair of members is compared in the methods that have both. The methods disagree on it if two put it in opposite orders, each by more than any stated margin, and it's otherwise too close to tell if one is within that margin. Signs are counted likewise. A percentage is null where the mean size is within the margin. Agreement between methods doesn't show that they're right.", "quantities": [{"quantity": "the static solution energy from the guest's element, with the removed atom going to its own pure element, in eV", "methods_and_checks": [{"for": ["H"], "about": "Calculated in VASP, in an ideal crystal, at RPBE's structures, which began from learned potentials' searches. The other methods are single points. A check against measurements of hydrogen in metals met our marks for the heats of solution, solubilities and vacancies' binding or dissociation energies."}, {"for": ["He"], "about": "Calculated in VASP, in an ideal crystal, at RPBE's structures, which began from learned potentials' searches. The other methods are single points. A check against measurements of helium in metals had too few cases for a verdict."}, {"for": ["B", "C", "N", "O"], "about": "Calculated in VASP, in an ideal crystal, at RPBE's structures, which began from learned potentials' searches. The other methods are single points. A check against measurements of B, C, N or O in metals missed our marks for the heats of solution."}, {"for": ["F", "P", "S", "Ar", "Br"], "about": "Calculated in VASP, in an ideal crystal, at RPBE's structures, which began from learned potentials' searches. The other methods are single points. We found no sound measurement for this sort of guest and host, so these values are unchecked."}], "members": [{"member": "H", "note": "The guest's element is taken as H₂ gas.", "RPBE": 1.81, "r²SCAN": 1.76, "PBEsol": 1.76}, {"member": "He", "note": "The guest's element is taken as He gas.", "RPBE": 4.02, "r²SCAN": 4.1, "PBEsol": 4.28}, {"member": "B", "note": "The guest's element is taken as α-rhombohedral B.", "RPBE": 0.99, "r²SCAN": 0.94, "PBEsol": 0.73}, {"member": "C", "note": "The guest's element is taken as diamond, which is not its standard state.", "RPBE": 2.29, "r²SCAN": 2.66, "PBEsol": 2.45}, {"member": "N", "note": "The guest's element is taken as N₂ gas.", "RPBE": 2.2, "r²SCAN": 2.04, "PBEsol": 1.71}, {"member": "O", "note": "The guest's element is taken as O₂ gas.", "RPBE": 1.0, "r²SCAN": 0.36, "PBEsol": 0.84}, {"member": "F", "note": "The guest's element is taken as F₂ gas.", "RPBE": 0.74, "r²SCAN": 0.03, "PBEsol": 0.93}, {"member": "P", "note": "The guest's element is taken as P₂ gas, which is not its standard state.", "RPBE": -1.17, "r²SCAN": -1.46, "PBEsol": -2.22}, {"member": "S", "note": "The guest's element is taken as S₂ gas, which is not its standard state.", "RPBE": 0.34, "r²SCAN": -0.11, "PBEsol": -0.55}, {"member": "Ar", "note": "The guest's element is taken as Ar gas. Its own record lists a doubt.", "RPBE": 7.96, "r²SCAN": 7.97, "PBEsol": 7.75}, {"member": "Br", "note": "The guest's element is taken as Br₂ gas, which is not its standard state. Its own record lists a doubt.", "RPBE": 3.17, "r²SCAN": 2.99, "PBEsol": 2.57}], "agreement": {"margin": 0.03, "all methods": {"on_each_member's_sign": {"agree": 9, "disagree": 1, "too_close_to_tell": 1}, "on_each_pair's_order": {"agree": 51, "disagree": 4}}, "r²SCAN against RPBE": {"on_each_member's_sign": {"agree": 9, "disagree": 1, "too_close_to_tell": 1}, "on_each_pair's_order": {"agree": 54, "disagree": 0, "too_close_to_tell": 1}, "mean_difference": -0.188, "mean_absolute_difference_as_percent_of_the_mean_size": 11.6, "mean_absolute_difference_in_changes_between_members_as_percent_of_their_mean_size": 14.4}, "PBEsol against RPBE": {"on_each_member's_sign": {"agree": 10, "disagree": 1}, "on_each_pair's_order": {"agree": 51, "disagree": 3, "too_close_to_tell": 1}, "mean_difference": -0.282, "mean_absolute_difference_as_percent_of_the_mean_size": 16.8, "mean_absolute_difference_in_changes_between_members_as_percent_of_their_mean_size": 19.8}}}, {"quantity": "the static binding energy of an interstitial guest to the vacancy, positive where they attract, in eV", "methods_and_checks": [{"for": ["H"], "about": "Calculated in VASP, in an ideal crystal, at RPBE's structures, which began from learned potentials' searches. The other methods are single points. A check against measurements of hydrogen in metals met our marks for the heats of solution, solubilities and vacancies' binding or dissociation energies."}, {"for": ["He"], "about": "Calculated in VASP, in an ideal crystal, at RPBE's structures, which began from learned potentials' searches. The other methods are single points. A check against measurements of helium in metals had too few cases for a verdict."}, {"for": ["B", "C", "N", "O"], "about": "Calculated in VASP, in an ideal crystal, at RPBE's structures, which began from learned potentials' searches. The other methods are single points. A check against measurements of B, C, N or O in metals missed our marks for the heats of solution."}, {"for": ["F", "P", "S", "Ar", "Br"], "about": "Calculated in VASP, in an ideal crystal, at RPBE's structures, which began from learned potentials' searches. The other methods are single points. We found no sound measurement for this sort of guest and host, so these values are unchecked."}], "members": [{"member": "H", "RPBE": 0.2, "r²SCAN": 0.2, "PBEsol": 0.25}, {"member": "He", "RPBE": 2.5, "r²SCAN": 2.33, "PBEsol": 2.51}, {"member": "B", "RPBE": 1.39, "r²SCAN": 1.78, "PBEsol": 2.05}, {"member": "C", "RPBE": 0.24, "r²SCAN": 0.3, "PBEsol": 0.36}, {"member": "N", "RPBE": 0.48, "r²SCAN": 0.5, "PBEsol": 0.54}, {"member": "O", "RPBE": 1.07, "r²SCAN": 1.1, "PBEsol": 1.19}, {"member": "F", "RPBE": 2.7, "r²SCAN": 2.74, "PBEsol": 3.07}, {"member": "P", "RPBE": 4.12, "r²SCAN": 4.55, "PBEsol": 5.19}, {"member": "S", "RPBE": 3.46, "r²SCAN": 4.05, "PBEsol": 4.22}, {"member": "Ar", "note": "Its own record lists a doubt.", "RPBE": 5.12, "r²SCAN": 4.91, "PBEsol": 5.78}, {"member": "Br", "note": "Its own record lists a doubt.", "RPBE": 5.4, "r²SCAN": 5.53, "PBEsol": 6.32}], "agreement": {"margin": 0.03, "all methods": {"on_each_member's_sign": {"agree": 11, "disagree": 0}, "on_each_pair's_order": {"agree": 55, "disagree": 0}}, "r²SCAN against RPBE": {"on_each_member's_sign": {"agree": 11, "disagree": 0}, "on_each_pair's_order": {"agree": 55, "disagree": 0}, "mean_difference": 0.119, "mean_absolute_difference_as_percent_of_the_mean_size": 7.8, "mean_absolute_difference_in_changes_between_members_as_percent_of_their_mean_size": 12.5}, "PBEsol against RPBE": {"on_each_member's_sign": {"agree": 11, "disagree": 0}, "on_each_pair's_order": {"agree": 55, "disagree": 0}, "mean_difference": 0.436, "mean_absolute_difference_as_percent_of_the_mean_size": 18.0, "mean_absolute_difference_in_changes_between_members_as_percent_of_their_mean_size": 20.0}}}]}